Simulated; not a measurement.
{"formula": "In2NbCl6", "space_group": "P2_1/c", "property": "orbital make-up of the electronic states", "method": {"name": "r²SCAN+rVV10, with Löwdin's projections of the states", "program": "our DFT code", "known_error": "In our tests on 61 crystals, our DFT code and VASP agreed within 0.05 eV on a centre and 1 point on a share nine times in ten, but another choice of orbitals often changes a share by 10 to 60% of itself, and typically moves a centre by 0.1 eV, or by 0.3 for an early metal's d and 0.7 for a metal's p."}, "notes": ["Our DFT code projects the states on free atoms' orbitals, made orthogonal by Löwdin's method, and our own script averages over energy, so counts and shares are approximate.", "A shell's centre is the mean energy of the middle 80% of its filled states, over all its element's atoms, and its marks are the means around their 10% and 90% points. Its count includes its share of the bonds, so a formally empty shell has one too.", "Energies are from the valence-band top, and states are counted down to −17 eV. A shell may have gaps between its marks, so its centre is a mean and needn't be a level. Weight in a distant band can pull a mark far out, and the centre too.", "The shares of the highest filled and the lowest empty state are means over any states that are degenerate with them. Those within 0.3 eV can differ, since a flatter band nearby can outweigh that state.", "The rest of the states lies in shells that aren't named, such as most elements' outer s, or in no orbital, as between the atoms. Most metals' empty p shells aren't projected on, so their neighbours' counts and shares take in part of that weight.", "These states are calculated without spin–orbit coupling, which would split In 5p.", "The remaining notes are on the crystal's structure and ground state.", "Without a U, the gap in r²SCAN+rVV10 of a compound with moments on an open d shell can be several times too narrow.", "r²SCAN+rVV10 can choose the wrong magnetic order, or give one to a crystal that really has none."], "caution": "The crystal's structure or ground state is in some doubt; see the notes after the results.", "values": {"filled_shells": {"In 5s": {"electrons_per_atom": 1.9, "centre_eV": -3.0, "lower_mark_eV": -5.8, "upper_mark_eV": -1.5}, "In 5p": {"electrons_per_atom": 0.7, "centre_eV": null, "lower_mark_eV": null, "upper_mark_eV": -2.5}, "Nb 4d": {"electrons_per_atom": 3.5, "centre_eV": null, "lower_mark_eV": null, "upper_mark_eV": -0.1}, "Cl 3p": {"electrons_per_atom": 5.3, "centre_eV": -4.01, "lower_mark_eV": -5.6, "upper_mark_eV": -2.7}}, "shares_within_0.3_eV_of_the_valence_band_top_percent": {"Nb 4d": 66, "Cl 3p": 24, "In 5p": 5, "In 5s": 3, "the rest": 2}, "shares_within_0.3_eV_of_the_conduction_band_bottom_percent": {"Nb 4d": 72, "Cl 3p": 21, "In 5p": 4, "In 5s": 1, "the rest": 2}, "shares_of_the_highest_filled_state_percent": {"Nb 4d": 63, "Cl 3p": 28, "In 5s": 4, "In 5p": 3, "the rest": 2}, "shares_of_the_lowest_empty_state_percent": {"Nb 4d": 75, "Cl 3p": 16, "In 5p": 6, "the rest": 2}}, "structure": {"cell": {"a": 6.82, "b": 6.76, "c": 12.312, "beta": 122.67}, "sites": [["In", "4e", 0.2649, 0.0306, 0.7637], ["Nb", "2a", 0, 0, 0], ["Cl", "4e", 0.2079, -0.0023, 0.2358], ["Cl", "4e", 0.2075, 0.712, 0.0083], ["Cl", "4e", 0.3047, 0.2028, 0.0104]], "relaxed_in": "r²SCAN+rVV10", "starting_structure": "a calculated one from the Alexandria database"}, "ground_state": {"method": "r²SCAN+rVV10", "program": "our DFT code", "energy_above_hull_meV_per_atom": 47, "magnetic_order": "antiferromagnetic", "kind_of_order_is_decided_in_this_method": false}, "notes_on_the_results": {"notes": ["Part of In 5p lies far down, among the s bands, which pull its lower mark down to −16.3 eV, and can pull its centre too, which comes out at −6.75 eV, so neither is given as a value.", "Part of Nb 4d lies far down, among the s bands, which pull its lower mark down to −11.4 eV, and can pull its centre too, which comes out at −4.41 eV, so neither is given as a value.", "The remaining notes are on the crystal's structure and ground state.", "The crystal's relaxation moved far from the starting structure.", "The magnetic order is undecided, since the lowest states are too close to rank with confidence.", "The gap depends on the order: in r²SCAN+rVV10 and on the same k-points, another state, with a net moment of 1.0 μB per formula unit, has a gap that is 0.23 eV narrower."]}, "run_times": {"this_property": ["Our DFT code, r²SCAN+rVV10 single point with density of states (36 atoms, 45 k-points, 200-point k-mesh for the density of states, spin-polarised): 2.8 min on 16 vCPUs (AMD EPYC)."]}}